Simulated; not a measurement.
{"formula": "Cu2(OH)3Cl", "space_group": "P2_1/m", "property": "refractive index and optical absorption", "method": {"name": "r²SCAN+rVV10 by independent particles, moved to HSE06's gap, without excitons, local fields, phonons or spin–orbit coupling", "program": "dft", "known_error": "We have no test on magnets, and in our tests on 54 other crystals with direct gaps over 1.2 eV, it missed the refractive index measured below the gap by 3% on average."}, "notes": ["The onsets share the error of HSE06's gap. In our tests on nine magnetic oxides of copper, HSE06's gap was always wider than the measured one, by 1.4 eV on average.", "The remaining notes are on the crystal's structure and ground state.", "Without a U, the gap in r²SCAN+rVV10 of a compound with moments on an open d shell can be several times too narrow.", "r²SCAN+rVV10 can choose the wrong magnetic order, or give one to a crystal that really has none."], "caution": "Some of these results are doubtful; see the notes after them.", "structure": {"cell": {"a": 5.674, "b": 6.053, "c": 5.606, "beta": 93.36}, "sites": [["Cu", "2a", 0, 0, 0], ["Cu", "2e", 0.0134, 0.25, 0.4974], ["O", "2e", 0.8264, 0.25, 0.8759], ["O", "4f", 0.1428, 0.5056, 0.6843], ["H", "2e", 0.6671, 0.25, 0.9309], ["H", "4f", 0.3132, 0.5314, 0.6999], ["Cl", "2e", 0.3765, 0.25, 0.2103]], "relaxed_in": "r²SCAN+rVV10", "starting_structure": "a calculated one from the Materials Project"}, "values": {"refractive_index_at_long_wavelengths": 1.81, "electronic_permittivity": 3.27, "refractive_index_at_589_nm": 1.85, "refractive_index_at_589_nm_by_polarisation": {"at 19° from a": 1.8, "at 23° from c": 1.86, "along b": 1.89}, "birefringence_at_long_wavelengths": 0.072, "birefringence_at_589_nm": 0.093, "abbe_number": 24, "onset_of_direct_absorption_at_1_per_μm_eV": 3.79, "onset_above_band_gap_eV": 0.24, "onset_of_direct_absorption_at_10_per_μm_eV": 3.89, "direct_absorption_at_589_nm_per_μm": 0, "efficiency_of_an_ideal_solar_cell_0.5_μm_thick_by_direct_absorption_percent": 0.3}, "measured": ["Measured: refractive index 1.8 (botallackite, at 589 nm, middle principal value).", "Measured: refractive index 1.775 (botallackite, at 589 nm, least principal value).", "Measured: refractive index 1.846 (botallackite, at 589 nm, greatest principal value).", "Measured: refractive index 1.846 (at 589 nm, greatest principal value).", "Measured on Cu2Cl(OH)3 (atacamite, Pnma): size of the birefringence 0.047 (single crystal, at 589 nm).", "Measured on Cu2(OH)3Cl (atacamite, Pnma): size of the birefringence 0.049 (at 589 nm, gamma minus alpha)."], "ground_state": {"method": "r²SCAN+rVV10", "program": "dft", "energy_above_hull_meV_per_atom": 6, "magnetic_order": "antiferromagnetic"}, "notes_on_the_results": {"notes": ["Every transition is moved up by 2.55 eV, which makes the least direct gap 3.79 eV, as in HSE06. The band gap in HSE06 is 3.54 eV, and without phonons nothing is absorbed between the two.", "The transition across r²SCAN+rVV10's least direct gap is weak: its Kane energy 2|p|²/m is 0.04 eV, as a mean over polarisations. Several states lie at each end, and the Kane energy is summed over those at one end. No transition at that point up to 3.0 eV higher has a mean Kane energy of 1 eV. But absorption is strong just above that gap, so the transition across the least direct gap doesn't describe the edge.", "The polarisations' onsets lie close together: their spread, from where one reaches 1 per μm to where all do, is 0.05 eV.", "Up to 11 eV, the mean ε₂, smoothed, has peaks of 1.1 at 4.1 eV, 2.2 at 5.3 eV, 0.92 at 6.5 eV and 1.9 at 8.0 eV.", "The shift exceeds the gap that it corrects, so the strength of the absorption near the edge is uncertain. Where that absorption is strong, the index is uncertain too, even at long wavelengths. In a magnet one shift for all transitions is crude, and those within an ion's own shell, which colour many such crystals, are missing. Local fields would lower the index and the absorption most for light polarised perpendicular to its layers. In our tests on four layered semiconductors, that index less the one within the layers was 0.2 to 0.6 too high, so a large birefringence may be half the real one, and a small one many times too small or of the wrong sign.", "The remaining notes are on the crystal's structure and ground state.", "The crystal lies 6 meV per atom above another structure of this formula, one from the Materials Project in space group P2_1/c."]}, "run_times": {"this_property": ["HSE06 single point with band energies (36 atoms, 24 k-points, bands at 5 k-points, spin-polarised): 99 s on 16 vCPUs (AMD EPYC).", "r²SCAN+rVV10 single point with independent-particle optics, 2 runs (36 atoms, 108 k-points, spin-polarised): 58 s (1 k-point for the optics, 44 empty bands) and 41 min (91 empty bands) on 16 vCPUs.", "Together these used 12 vCPU-hours."]}}